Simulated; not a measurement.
{"formula": "WTeO6", "space_group": "R-3", "property": "Seebeck coefficient against doping and temperature", "of": {"carriers": "holes"}, "method": {"name": "Boltzmann equation at a constant relaxation time, on HSE06's bands with spin–orbit coupling, as our own script fitted them to its levels and r²SCAN's", "program": "The DFT code and BoltzTraP2 26.3.1", "known_error": "In our only tests with gaps over 1 eV in r²SCAN, on three oxides and TiCoSb, whose gaps reach 2.2 eV, it fell short of all 14 measured coefficients, typically by a third."}, "notes": ["BoltzTraP2 interpolated the bands from 374 k-points that symmetry leaves distinct, and misses further points near the edges by about 1 meV.", "Each mass is that of one parabolic band with as many holes and the same conductivity or Seebeck coefficient.", "The values without an axis are for grains of all orientations side by side.", "While one sign of carrier conducts, the coefficient depends on how the relaxation time changes with energy, and not on its length. The second set of values has scattering in proportion to the density of states, which in doped crystals missed measurements by more, nearly always falling short, and sometimes had the wrong sign.", "Doping only moves the Fermi level in the static crystal's bands, which is crude at 10²¹ per cm³. Phonon drag and polarons are left out, and whether the crystal can be so doped or so heated isn't calculated.", "The remaining notes are on the crystal's structure and ground state.", "The gap in r²SCAN is typically 20 to 30% too narrow, by our tests."], "caution": "Some of these results are doubtful; see the notes after them.", "structure": {"cell": {"a": 5.069, "c": 13.114}, "sites": [["W", "3a", 0, 0, 0], ["Te", "3b", 0, 0, 0.5], ["O", "18f", 0.0003, 0.3964, 0.2504]], "relaxed_in": "r²SCAN", "starting_structure": "a calculated one from the Alexandria database"}, "values": {"net_doping_per_cm3": [1e+18, 1e+19, 1e+20, 1e+21], "seebeck_coefficient_microvolt_per_K": {"300 K": [735, 537, 338, 145], "600 K": [805, 607, 409, 213], "900 K": [848, 650, 452, 256]}, "seebeck_coefficient_with_scattering_by_density_of_states_microvolt_per_K": {"300 K": [712, 514, 316, 123], "600 K": [770, 572, 373, 176], "900 K": [804, 606, 407, 210]}, "seebeck_coefficient_by_axis_microvolt_per_K": {"a": {"300 K": [740, 542, 344, 148], "600 K": [809, 610, 412, 216], "900 K": [852, 654, 456, 259]}, "c": {"300 K": [729, 531, 333, 142], "600 K": [801, 603, 404, 210], "900 K": [844, 646, 447, 251]}}, "conductivity_over_relaxation_time_1e18_per_ohm_m_s": {"300 K": [0.0087, 0.087, 0.88, 9.3], "600 K": [0.0091, 0.091, 0.91, 9.1], "900 K": [0.0085, 0.085, 0.85, 8.4]}, "conductivity_over_relaxation_time_by_axis_1e18_per_ohm_m_s": {"a": {"300 K": [0.0067, 0.067, 0.68, 7.4], "600 K": [0.0073, 0.073, 0.73, 7.4], "900 K": [0.0069, 0.069, 0.69, 6.9]}, "c": {"300 K": [0.013, 0.13, 1.3, 13], "600 K": [0.013, 0.13, 1.3, 13], "900 K": [0.012, 0.12, 1.2, 11]}}, "fermi_level_below_the_valence_band_top_eV": {"300 K": [-0.16, -0.1, -0.04, 0.04], "600 K": [-0.37, -0.25, -0.13, 0.01], "900 K": [-0.59, -0.41, -0.23, -0.04]}, "conductivity_mass_in_electron_masses": {"300 K": [3.2, 3.2, 3.2, 3.0], "600 K": [3.1, 3.1, 3.1, 3.1], "900 K": [3.3, 3.3, 3.3, 3.4]}, "seebeck_mass_in_electron_masses": {"300 K": [6.5, 6.5, 6.4, 5.8], "600 K": [5.6, 5.6, 5.6, 5.4], "900 K": [5.2, 5.2, 5.2, 5.1]}, "highest_power_factor_over_relaxation_time_1e10_W_per_m_K2_s": {"300 K": 20, "600 K": 41, "900 K": 55}, "doping_at_that_power_factor_per_cm3": {"300 K": 9e+20, "600 K": 1e+21, "900 K": 1e+21}, "seebeck_coefficient_at_that_power_factor_microvolt_per_K": {"300 K": 151, "600 K": 213, "900 K": 256}, "gap_of_these_bands_eV": 3.38}, "ground_state": {"method": "r²SCAN", "program": "dft", "energy_above_hull_meV_per_atom": 22, "magnetic_order": "none"}, "notes_on_the_results": {"notes": ["The bands are r²SCAN's, corrected by a fit to HSE06's own levels at 57 k-points. Near the edges the fit misses a point that is left out of it by about 2 meV, on average.", "The bands have a gap of 3.38 eV, against a gap of 2.41 eV in r²SCAN with spin–orbit coupling.", "Within 0.3 eV of their top, the valence bands have maxima at Γ (one valley, shared by 2 bands).", "The highest power factor is sought among the dopings of 10¹⁷ to 10²¹ per cm³ that give the coefficient the carriers' own sign, and leave the Fermi level within 0.5 eV of the gap. At 600 and 900 K it is still rising at one of those limits."]}, "run_times": {"this_property": ["r²SCAN+SOC single point with band energies, 5 runs (8 atoms, 98 k-points): from 6 s (bands at 24 k-points) to 19 s (bands at 79 k-points) on 16 vCPUs, summing to 58 s.", "r²SCAN+SOC single point with band energies (8 atoms, 98 k-points, bands at 14 k-points): 19 s on 4 vCPUs (Intel Xeon).", "Gaussian-process model of a hybrid's correction to the bands, 3 runs: 1 to 2 s each on 4 vCPUs (AMD EPYC), summing to 5 s.", "HSE06+SOC single point with band energies, 2 runs (8 atoms, 4×4×4 k-mesh, light settings): 48 s (bands at 19 k-points) and 74 s (bands at 24 k-points) on 16 vCPUs (Intel Xeon).", "BoltzTraP2, band interpolation and Boltzmann transport (8 atoms, 9 bands, 374 irreducible k-points): 8 s on 4 vCPUs (AMD EPYC).", "BoltzTraP2, band interpolation and search for valleys (8 atoms, 9 bands, 374 irreducible k-points): 4 s on 4 vCPUs (AMD EPYC).", "Together these used 50 vCPU-minutes."]}}